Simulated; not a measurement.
{"formula": "CoRh2S4", "space_group": "Fd-3m", "property": "magnetic ordering temperature, exchange couplings and magnons", "method": {"name": "r²SCAN linear response, with a classical Monte Carlo", "program": "The DFT code and UppASD 6.0.2", "known_error": "On insulators it came within a fifth of the measured ordering temperature for 10 of 16 in our first test, but within a quarter for only 3 of 11 in a second, where it gave 0.5 to 5 times the measured one."}, "notes": ["The spins are turned slightly, with all the electrons free to relax, and the energy is mapped on E = −Σ J e·e over pairs of unit vectors, so a positive J favours parallel spins.", "The magnons are from linear spin-wave theory without anisotropy.", "The response is on a k-mesh of 125 points, with 152 empty bands and a smearing of 0.05 eV.", "The Curie–Weiss temperature is much rougher than an ordering temperature, and can have the wrong sign where couplings compete.", "A coupling's neighbours are the number of such pairs that an atom of its first site has, on average.", "With the same couplings, quantum spins S would have mean-field and Curie–Weiss temperatures (S + 1)/S times as large as these classical ones.", "The remaining notes are on the crystal's structure and ground state.", "r²SCAN's large moments can open a gap in a chalcogenide or pnictide of Fe, Co or Ni that is really a metal, as FeSe is, though a real gap may also be over twice as wide.", "r²SCAN can choose the wrong magnetic order, or give one to a crystal that really has none."], "structure": {"origin_choice": 2, "cell": {"a": 9.821}, "sites": [["Co", "8a", 0.125, 0.125, 0.125], ["Rh", "16d", 0.5, 0.5, 0.5], ["S", "32e", 0.2589, 0.2589, 0.2589]], "relaxed_in": "r²SCAN", "starting_structure": "a calculated one from the Materials Project"}, "values": {"neel_temperature_K": 262, "mean_field_temperature_K": 333, "curie_weiss_temperature_K": -265, "model_keeps_the_order": true, "magnon_bandwidth_meV": 66, "fastest_magnon_speed_km_per_s": 31, "mean_spins_with_what_they_induce_μB": {"Co": 2.68}, "chief_couplings": [{"pair": "Co–Co", "distance_Å": 4.25, "neighbours": 4, "spins": "opposed", "J_meV": -15.1}, {"pair": "Co–Co", "distance_Å": 6.94, "neighbours": 12, "spins": "parallel", "J_meV": 0.31}, {"pair": "Co–Co", "distance_Å": 8.14, "neighbours": 12, "spins": "opposed", "J_meV": -1.4}, {"pair": "Co–Co", "distance_Å": 9.82, "neighbours": 6, "spins": "parallel", "J_meV": 1.3}]}, "measured": ["The measured magnetic order of its Co atoms is antiferromagnetic (quoted by Ji et al., arXiv:2410.15327, 2024).", "The measured Néel temperature of its Co atoms is 418 K (quoted by Ji et al., arXiv:2410.15327, 2024).", "A real order can be non-collinear, or repeat over a longer distance than any of the few arrangements that are calculated.", "Measured: Curie-Weiss temperature -400 K (spinel, Curie-Weiss range 450-800 K).", "Measured: Néel temperature 400 K (spinel)."], "ground_state": {"method": "r²SCAN", "program": "dft", "energy_above_hull_meV_per_atom": 0, "magnetic_order": "antiferromagnetic"}, "notes_on_the_results": {"notes": ["In this calculation it is an insulator.", "All of one atom's couplings add up to: Co +86.0 meV. In such a sum each counts as positive where it favours this order. The model fades them out between 7 and 14 Å, and each sum is of the faded ones, though the chief couplings are given whole. In the model, parallel spins lie 77 meV per spin above this order, with the structure held.", "In the model this order is stable against every small turn, so no spiral, canting or other order lies lower."]}, "run_times": {"this_property": ["r²SCAN single point (14 atoms, 4×4×4 k-mesh, spin-polarised, light settings): 31 s on 4 vCPUs (AMD EPYC).", "r²SCAN single point with exchange couplings (14 atoms, 5×5×5 k-mesh, spin-polarised): 86 s on 16 vCPUs (Intel Xeon).", "UppASD, classical Heisenberg Monte Carlo temperature scan with the model's ground state and spin waves (2 spins and 98 couplings per cell, supercells of some thousands of spins): 24 s on 16 vCPUs (AMD EPYC).", "Together these used 31 vCPU-minutes."]}}